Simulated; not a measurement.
{"formula": "La5Tc2O12", "space_group": "C2/m", "property": "band gap", "method": {"name": "HSE06, without phonons or spin–orbit coupling", "program": "dft", "known_error": "In our one test on a magnet of a 4d or 5d metal HSE06's gap was about 2 eV wider than the measured one, and in 44 magnetic insulators of 3d metals it missed by 0.7 eV on average."}, "notes": ["Whether the gap is direct is judged in the zone of the magnetic cell, which is twice as large as the crystal's primitive cell and folds its bands.", "The remaining notes are on the crystal's structure and ground state.", "r²SCAN can choose the wrong magnetic order, or give one to a crystal that really has none."], "caution": "Some of these results are doubtful; see the notes after them.", "values": {"band_gap_eV": 0.57, "gap_type": "indirect", "least_direct_gap_eV": 0.64}, "structure": {"cell": {"a": 13.032, "b": 5.869, "c": 7.917, "beta": 107.72}, "sites": [["La", "2a", 0, 0, 0], ["La", "4i", 0.3097, 0, 0.1458], ["La", "4i", 0.3127, 0, 0.6674], ["Tc", "4h", 0, 0.2219, 0.5], ["O", "4i", 0.001, 0, 0.6897], ["O", "4i", 0.4995, 0, 0.3377], ["O", "8j", 0.156, 0.2504, 0.0787], ["O", "8j", 0.1565, 0.2479, 0.5767]], "relaxed_in": "r²SCAN", "starting_structure": "a calculated one from the Open Quantum Materials Database"}, "ground_state": {"method": "r²SCAN", "program": "dft", "energy_above_hull_meV_per_atom": 0, "band_gap_eV": 0.23, "magnetic_order": "antiferromagnetic"}, "notes_on_the_results": {"notes": ["HSE06 can hold up moments and open a false gap in a compound of a 4d or 5d metal that is really a metal, as many ruthenates and molybdates are."]}, "run_times": {"this_property": ["HSE06 single point with band energies, 3 runs (38 atoms, 18 k-points, spin-polarised): from 2.0 min (bands at 7 k-points) to 2.9 min (bands at 8 k-points) on 32 vCPUs (Intel Xeon), summing to 7.0 min.", "PBEsol+U single point, 6 runs (38 atoms, 4 k-points, spin-polarised): 20 to 25 s each on 4 vCPUs (Intel Xeon), summing to 2.3 min.", "PBEsol+U search for the lowest filling of the orbitals (38 atoms, 4 k-points, spin-polarised, light settings): 5.3 min on 4 vCPUs (Intel Xeon).", "Together these used 4.2 vCPU-hours."]}}